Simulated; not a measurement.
{"material": "amorphous Si₇₇La₁₃K₁₀ oxide", "family": "silicate glasses and oxynitrides", "design": {"base": "Si", "second": "La", "second_percent": 13, "third": "K", "third_percent": 10, "fourth": null, "fourth_percent": 0, "nitrogen": 0}, "nominal_atomic_percent": {"K": 3.59, "La": 4.67, "O": 64.09, "Si": 27.65}, "method": "One cell of this glass, which learned potentials quenched from the melt and DFT then relaxed. One cell's values scatter about the glass's. Springs kept the hot anions from pairing. So fast a quench leaves more disorder than a real glass has, and the composition may really crystallise or unmix. VASP then calculated the cells in r²SCAN+rVV10 at one k-point, without spin. A cell counts as relaxed if no force is over 0.15 eV/Å. A learned potential proposes how the ions follow a strain or a field, and directions in which it slides are pinned. That can leave one cell's modulus a fifth too high. The moduli are Voigt's averages, an upper bound. Neighbours are counted within 1.32 times the cation's usual distance to its three nearest anions, and their means are over the cations. The mean bond length averages each kind of bond's median. The formation energy is from the elements' crystals and molecules, whose runs had their own cutoff and k-meshes, with no correction. The electrons' responses are plain r²SCAN's. The spectrum is of independent electrons on a finer mesh, with the empty bands raised by HSE06's shift. Tauc's line is fitted where α is 30,000 to 200,000 per cm, and no gap is given where it ends well below the cells' lowest transitions. The index is at 633 nm, from ε∞ in a finite field, with that spectrum's dispersion.", "check_against_measurements": {"summary": "Against measurements on dense films and bulk glasses of oxides and oxynitrides, this method's mean error, and its root-mean-square error in a change, were: density 1% low and 5% (45 cases); Young's modulus 18% low and 21% (29 cases); index 1% high and 3% (34 cases); dielectric constant κ 3% low and 37% (76 cases); Tauc gap 13% low and 23% (31 cases, and 1 with no value). Over amorphous materials of all sorts, they were 1% high and 2% for 50 bond lengths, and 1% high and 13% for 53 coordination numbers. No formation energy or thermal conductivity was compared.", "properties": {"density": {"bar": "met", "least_change_taken_as_resolved": "12%"}, "Young's modulus": {"bar": "missed, with an error in a change of 21% (23% among films), against a bar of 11% and 64% for predicting no change", "least_change_taken_as_resolved": "26%"}, "refractive index": {"bar": "missed, with an error in a change of 4.1% among films, against a bar of 3.5% and 19% for predicting no change", "least_change_taken_as_resolved": "7%"}, "dielectric constant κ": {"bar": "missed, with an error in a change of 37% (45% among films), against a bar of 15% and 90% for predicting no change", "least_change_taken_as_resolved": "45%"}, "Tauc gap": {"bar": "missed, with an error in a change of 23%, against a bar of 9% and 39% for predicting no change", "least_change_taken_as_resolved": "26%"}, "mean bond length": {"bar": "missed, with an error in a change of 2.7% among films, against a bar of 2% and 22% for predicting no change", "least_change_taken_as_resolved": "4%"}, "mean coordination number": {"bar": "missed, with an error in a change of 13% (15% among films), against a bar of 10% and 69% for predicting no change", "least_change_taken_as_resolved": "17%"}}}, "atoms_in_the_cell": {"K": 4, "La": 4, "O": 62, "Si": 27}, "density_g_per_cm3": 2.817, "youngs_modulus_gpa": 47.279, "mean_coordination": 4.629, "mean_bond_length_angstrom": 1.988, "formation_energy_ev_per_atom": -3.038, "static_dielectric_constant": 7.239, "refractive_index": 1.552, "tauc_gap_ev": 6.38, "bulk_modulus_gpa": 29.097, "shear_modulus_gpa": 19.232, "electronic_dielectric_constant": 2.379, "hse06_gap_between_levels_at_gamma_ev": 5.714, "failures": [], "structure_from_the_learned_potential": {"cubic_cell_side_angstrom": 11.316, "positions_angstrom": {"K": [[6.738, 2.053, 9.181], [10.442, 0.846, 0.06], [2.447, 6.72, 4.31], [2.766, 5.927, 9.328]], "La": [[10.196, 6.778, 8.074], [9.323, 10.513, 7.209], [8.489, 0.307, 3.783], [10.562, 7.936, 1.433]], "O": [[0.878, 6.36, 1.8], [8.247, 8.709, 8.503], [2.175, 4.401, 2.855], [7.328, 10.167, 0.44], [5.859, 9.36, 9.8], [6.478, 6.866, 9.541], [11.005, 8.456, 6.38], [6.31, 4.599, 8.301], [6.84, 4.397, 10.739], [9.417, 5.861, 6.068], [10.608, 3.253, 6.962], [8.855, 9.621, 2.408], [2.603, 10.354, 4.548], [0.107, 7.389, 10.106], [3.575, 3.302, 4.801], [6.451, 0.664, 2.089], [1.648, 0.617, 8.379], [0.799, 5.446, 7.512], [3.048, 10.134, 7.079], [10.009, 4.667, 3.67], [1.848, 3.039, 7.416], [1.955, 4.435, 0.229], [5.551, 0.45, 10.912], [6.423, 5.737, 1.513], [11.15, 3.852, 1.555], [1.379, 9.409, 8.967], [5.924, 3.203, 1.637], [1.825, 1.878, 0.851], [5.778, 2.073, 4.089], [4.278, 9.724, 0.602], [8.491, 4.134, 1.545], [7.261, 10.419, 6.164], [7.878, 6.001, 3.868], [6.933, 7.919, 5.268], [5.826, 8.461, 7.487], [3.931, 1.484, 2.312], [5.468, 2.915, 6.571], [8.51, 7.774, 0.593], [0.667, 2.598, 9.898], [5.293, 6.58, 3.704], [9.13, 1.355, 8.187], [6.242, 5.309, 5.795], [9.325, 1.253, 5.692], [3.017, 2.605, 9.802], [7.993, 1.452, 0.037], [4.924, 9.629, 5.319], [2.647, 8.729, 2.399], [9.593, 2.079, 2.798], [3.609, 10.723, 9.58], [1.666, 1.984, 3.573], [6.444, 8.349, 2.151], [0.502, 9.107, 3.705], [1.715, 11.123, 2.26], [1.12, 4.117, 5.21], [9.703, 10.008, 4.911], [8.713, 5.446, 9.139], [10.144, 7.341, 4.029], [2.456, 8.118, 11.011], [0.32, 9.625, 0.164], [4.258, 7.121, 1.298], [4.091, 0.848, 5.747], [7.999, 3.347, 6.682]], "Si": [[2.44, 10.521, 8.51], [2.323, 1.291, 2.263], [6.589, 4.095, 6.801], [9.273, 2.324, 6.902], [7.18, 5.388, 9.468], [3.382, 8.437, 0.975], [4.855, 10.35, 10.537], [4.712, 2.274, 5.316], [1.791, 2.172, 8.745], [6.948, 0.412, 0.496], [6.288, 9.152, 6.094], [9.389, 5.922, 4.502], [6.983, 4.32, 1.033], [7.779, 8.944, 1.398], [6.589, 6.454, 4.708], [9.762, 3.617, 2.434], [0.679, 4.046, 6.793], [5.489, 1.911, 2.486], [2.1, 3.431, 4.148], [1.14, 4.829, 1.635], [1.002, 8.675, 10.394], [6.715, 8.34, 8.866], [1.847, 9.855, 3.234], [3.702, 10.595, 5.687], [5.639, 6.956, 2.136], [10.634, 8.708, 4.846], [1.886, 2.936, 10.969]]}}, "structure_relaxed_by_dft": {"cubic_cell_side_angstrom": 11.323, "positions_angstrom": {"K": [[6.69, 2.021, 9.133], [10.43, 0.887, 0.024], [2.343, 6.723, 4.271], [2.77, 5.972, 9.342]], "La": [[10.229, 6.747, 8.085], [9.271, 10.494, 7.257], [8.515, 0.276, 3.776], [10.566, 7.94, 1.432]], "O": [[0.879, 6.369, 1.822], [8.204, 8.703, 8.553], [2.187, 4.385, 2.83], [7.449, 10.225, 0.409], [5.837, 9.237, 9.975], [6.472, 6.807, 9.53], [11.046, 8.459, 6.4], [6.398, 4.555, 8.28], [6.837, 4.382, 10.749], [9.41, 5.856, 6.077], [10.644, 3.216, 6.93], [8.885, 9.604, 2.403], [2.618, 10.398, 4.496], [0.121, 7.387, 10.094], [3.599, 3.294, 4.776], [6.478, 0.66, 2.062], [1.694, 0.634, 8.418], [0.802, 5.424, 7.516], [2.986, 10.143, 7.045], [9.989, 4.641, 3.691], [1.88, 3.03, 7.394], [1.947, 4.471, 0.217], [5.574, 0.416, 10.905], [6.402, 5.747, 1.512], [11.143, 3.867, 1.556], [1.387, 9.432, 8.989], [5.914, 3.204, 1.647], [1.853, 1.913, 0.839], [5.797, 2.041, 4.085], [4.198, 9.793, 0.651], [8.476, 4.149, 1.566], [7.186, 10.455, 6.269], [7.908, 6.099, 3.863], [6.914, 7.925, 5.38], [5.754, 8.514, 7.58], [3.945, 1.45, 2.309], [5.49, 2.913, 6.559], [8.523, 7.78, 0.561], [0.69, 2.636, 9.881], [5.325, 6.641, 3.711], [9.133, 1.34, 8.175], [6.288, 5.291, 5.766], [9.38, 1.196, 5.679], [3.052, 2.646, 9.803], [7.975, 1.522, 11.311], [4.897, 9.61, 5.341], [2.551, 8.724, 2.4], [9.581, 2.063, 2.77], [3.675, 10.684, 9.528], [1.674, 1.975, 3.566], [6.454, 8.394, 2.094], [0.435, 9.215, 3.736], [1.69, 11.142, 2.218], [1.141, 4.125, 5.194], [9.563, 9.899, 4.965], [8.758, 5.436, 9.189], [10.229, 7.311, 4.044], [2.449, 8.13, 11.024], [0.292, 9.631, 0.155], [4.253, 7.17, 1.324], [4.096, 0.844, 5.757], [8.037, 3.305, 6.611]], "Si": [[2.455, 10.528, 8.506], [2.331, 1.293, 2.246], [6.639, 4.073, 6.767], [9.309, 2.29, 6.873], [7.214, 5.349, 9.477], [3.345, 8.463, 1.001], [4.844, 10.327, 10.581], [4.727, 2.263, 5.31], [1.83, 2.194, 8.745], [6.98, 0.436, 0.467], [6.239, 9.168, 6.172], [9.409, 5.924, 4.506], [6.969, 4.323, 1.038], [7.809, 8.966, 1.362], [6.61, 6.489, 4.726], [9.754, 3.612, 2.432], [0.702, 4.025, 6.777], [5.501, 1.893, 2.481], [2.119, 3.425, 4.133], [1.136, 4.835, 1.632], [1.0, 8.684, 10.4], [6.679, 8.311, 8.931], [1.801, 9.895, 3.224], [3.683, 10.603, 5.672], [5.651, 6.993, 2.133], [10.622, 8.702, 4.875], [1.906, 2.97, 10.962]]}}, "run_times": ["melt and quench on the learned potential PET-MAD-S 1.6 (with VASP's single points, to correct its pressure), 6 runs (97 to 101 atoms): 6,607 to 11,699 s each on 4 vCPUs (AMD EPYC).", "r²SCAN+rVV10 relaxation in VASP, 6 runs (97 to 101 atoms): 301 to 1,239 s each on 16 vCPUs (AMD EPYC, Intel Xeon).", "r²SCAN response to a field in VASP, 4 runs (97 to 101 atoms): 1,589 to 2,912 s each on 16 vCPUs (AMD EPYC, Intel Xeon).", "r²SCAN+rVV10 force constants in VASP, 4 runs (97 to 101 atoms): 558 to 1,095 s each on 16 vCPUs (AMD EPYC, Intel Xeon).", "r²SCAN+rVV10 elastic constants in VASP, 6 runs (97 to 101 atoms): 804 to 1,981 s each on 16 vCPUs (AMD EPYC, Intel Xeon).", "HSE06 levels in VASP, 4 runs (97 to 101 atoms): 173 to 365 s each on 16 vCPUs (AMD EPYC, Intel Xeon).", "r²SCAN optical spectrum in VASP, 4 runs (97 to 101 atoms): 508 to 1,165 s each on 16 vCPUs (AMD EPYC, Intel Xeon).", "r²SCAN response to a field in VASP (again, by damped steps, as the Born charges had missed their sum rule) (97 atoms): 3,077 s on 16 vCPUs (AMD EPYC)."]}